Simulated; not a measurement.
{"formula": "Sr3ZnPdO6", "space_group": "R-3c", "property": "relaxed structure and formation energy", "method": {"name": "r²SCAN", "program": "dft", "known_error": "On oxides and halides in our tests, it missed measured formation enthalpies by 0.07 eV per atom and volumes by 1% on average. Its competing phases and elements may have used any of our builds. Put on one zero, their energies agreed within 0.13 meV per atom in nine of ten, but about one magnetic run in fifty ended in another state."}, "notes": ["A learned potential took the relaxation's first steps, and DFT finished it. No distortion of lower symmetry was looked for, except any that an order of spins or orbitals brings, so the crystal may be unstable against one.", "The hull is built from a list of measured and predicted phases of these elements, in the same method. Most of those were relaxed by a learned potential and then loosely by DFT, which in a few left the potential's cell as it was.", "In our tests the cohesive energies of 22 transition metals missed by 0.4 eV per atom on average, and a compound carries its elements' errors in proportion.", "Our list of phases has no other structure of this formula, so none was compared.", "The gap of an oxide of Zn, Cd, In or tetravalent Sn in r²SCAN is often half the real one."], "values": {"formation_energy_eV_per_atom": -2.204, "energy_above_hull_meV_per_atom": 0, "cohesive_energy_eV_per_atom": 4.75, "band_gap_eV": 2.46, "gap_is_direct": false, "least_direct_gap_eV": 2.52, "density_g_per_cm3": 5.95, "volume_Å3_per_atom": 13.47, "magnetic_order": "none", "dimensions_of_bonding": 3, "is_polar": false, "nearest_neighbours_Å": {"Pd–O": 2.01, "Zn–O": 2.19, "Sr–O": 2.48}, "neighbours": {"Sr": "8 O at 2.48 to 2.71 Å", "Zn": "6 O at 2.19 Å [ZnO₆ trigonal prism]", "Pd": "6 O at 2.01 Å [PdO₆ octahedron, angles 85 to 95°]", "O": "1 Pd at 2.01 Å, 1 Zn at 2.19 Å (Pd–O–Zn 83°) and 4 Sr at 2.48 to 2.71 Å"}, "shortest_distances_of_other_pairs_Å": {"Zn–Pd": 2.78, "Sr–Pd": 3.2, "Sr–Zn": 3.51, "Sr–Sr": 3.58}, "lowest_mixture_of_other_formulas": [{"formula": "Sr4PdO6", "space_group": "R-3c", "share_of_atoms": 0.556, "formation_energy_eV_per_atom": -2.442, "structure_is_from": "the Materials Project"}, {"formula": "Sr7Pd4O15", "space_group": "Pc", "share_of_atoms": 0.263, "formation_energy_eV_per_atom": -1.985, "structure_is_by_analogy": true}, {"formula": "ZnO", "space_group": "P6_3mc", "share_of_atoms": 0.182, "formation_energy_eV_per_atom": -1.636, "structure_is_from": "the Materials Project"}], "energy_above_that_mixture_meV_per_atom": -28}, "structure": {"cell": {"a": 9.607, "c": 11.12}, "sites": [["Sr", "18e", 0.3658, 0, 0.25], ["Zn", "6a", 0, 0, 0.25], ["Pd", "6b", 0, 0, 0], ["O", "36f", 0.0211, 0.1731, 0.3871]], "relaxed_in": "r²SCAN", "before_relaxation": {"source": "a guess, made by putting other elements into another crystal's structure, and relaxing or resizing it with learned potentials", "space_group": "R-3c", "cell": {"a": 9.614, "c": 11.114}, "sites": [["Sr", "18e", 0.365, 0, 0.25], ["Zn", "6a", 0, 0, 0.25], ["Pd", "6b", 0, 0, 0], ["O", "36f", 0.0203, 0.1727, 0.3868]]}}, "notes_on_the_results": {"notes": ["Through its 8 O, Sr shares faces with 4 Sr and 2 Pd, edges with 4 Sr and 3 Zn, and corners with 4 Sr, 2 Zn and 2 Pd. Through its 6 O, Zn shares faces with 2 Pd, edges with 9 Sr, and corners with 6 Sr. Through its 6 O, Pd shares faces with 6 Sr and 2 Zn, and corners with 6 Sr.", "The formation energy is relative to fcc Sr (ferromagnetic in r²SCAN, unlike the real metal; the moments lower that metal by about 8 meV per Sr atom), hcp Zn, fcc Pd (ferromagnetic in r²SCAN, unlike the real metal; the moments lower that metal by about 10 meV per Pd atom) and O₂ molecules.", "The relaxed crystal is itself among the listed phases, one built by analogy with a form of Sr₃ZnPtO₆.", "No moments survive from a start with parallel spins.", "The band gap is indirect, from the zone-boundary point k = (0.5, 0.5, 0) to a point near k = (0.37, 0, 0.52). The least direct gap lies at the zone-boundary point k = (0.5, 0.5, 0). Here k is in the reciprocal axes of the conventional cell."]}, "run_times": {"relaxation_and_ground_state": ["The learned potential PET-MAD, first guess at the structure, which DFT may not use (22 atoms): 14 s on 4 vCPUs (AMD EPYC).", "r²SCAN single point, 2 runs (22 atoms): 17 s (32 k-points, spin-polarised) and 28 s (128 k-points) on 4 vCPUs (AMD EPYC).", "r²SCAN relaxation (22 atoms, 32 k-points, 5 steps): 15 s on 4 vCPUs (AMD EPYC).", "r²SCAN single point with band energies, 2 runs (22 atoms, 32 k-points): 8 s (bands at 42 k-points) and 10 s (bands at 37 k-points) on 16 vCPUs (AMD EPYC).", "r²SCAN single point with band energies (22 atoms, 32 k-points, bands at 12 k-points): 16 s on 4 vCPUs (AMD EPYC).", "Together these used 11 vCPU-minutes."]}}